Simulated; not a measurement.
{"material": "amorphous Sb₂₄As₅Te₄₅.₄S₂₅.₆", "family": "chalcogenide glasses", "design": {"Ge": 0, "As": 5, "Sb": 24, "Si": 0, "Ga": 0, "chalcogens": {"Te": 64, "S": 36}}, "nominal_atomic_percent": {"Sb": 24, "As": 5, "Te": 45.44, "S": 25.56}, "method": "One small cell of this glass, which a learned potential quenched from the melt. r²SCAN-D3 in the DFT code relaxed the atoms without spin, in a cell whose volume the potential had set, and HSE06 was run on the result. A gap lies between a cell's highest filled and lowest empty levels at Γ. The gap without tail states leaves about four orbitals per hundred atoms out of each band. The formation energy is from the elements' crystals, with no correction. The quench is many orders of magnitude faster than any real melt's, and the glass has no hydrogen or pores, so a deposited film may be denser or lighter. This composition may crystallise or unmix when it is really melted. In tests r²SCAN-D3 lowered the potential's resting cells by 20 to 75 meV/atom, so the potential's structures are approximate. No glass with Sb and without Ge was compared with measurements. In such selenides this potential has given Sb four Se at 2.72 Å, where measured Ge–Ga–Sb–Se glasses have three at 2.58 Å, so this network may be its artefact.", "check_against_measurements": "None of these values has been checked against measurements.", "atoms_in_the_cell": {"As": 4, "S": 21, "Sb": 20, "Te": 37}, "shows_crystalline_order": false, "formation_energy_ev_per_atom": -0.052, "r2scan_gap_ev": 0.628, "r2scan_gap_without_tail_states_ev": 1.156, "hse06_gap_ev": 0.936, "hse06_gap_without_tail_states_ev": 1.511, "relaxation": {"converged": true, "steps": 21, "energy_change_ev": -3.457, "largest_force_left_ev_per_angstrom": 0.05}, "structure_from_the_learned_potential": {"cubic_cell_side_angstrom": 13.758, "positions_angstrom": {"As": [[3.223, 9.688, 2.641], [2.083, 4.663, 6.222], [10.071, 7.765, 3.485], [1.597, 7.07, 5.739]], "S": [[1.276, 1.119, 6.296], [5.429, 9.523, 2.276], [8.741, 3.148, 12.11], [11.199, 4.364, 9.433], [7.566, 5.723, 0.999], [10.387, 9.853, 4.3], [13.673, 9.564, 2.672], [6.027, 0.958, 13.406], [7.59, 5.02, 8.422], [6.061, 12.575, 3.955], [2.921, 0.692, 11.487], [8.36, 1.03, 2.094], [13.266, 6.724, 4.933], [13.135, 12.342, 4.43], [7.891, 8.015, 3.839], [13.182, 8.615, 8.999], [8.365, 6.74, 11.579], [5.119, 2.08, 3.182], [0.59, 11.482, 7.775], [5.332, 3.392, 10.625], [11.171, 9.66, 11.608]], "Sb": [[2.328, 1.319, 8.55], [11.435, 7.547, 10.479], [6.366, 3.365, 12.874], [9.771, 3.514, 0.548], [3.915, 0.052, 4.085], [9.835, 5.122, 7.473], [7.314, 1.537, 4.276], [13.131, 13.314, 6.738], [0.055, 7.119, 2.505], [7.198, 2.71, 9.145], [12.83, 3.153, 8.04], [12.705, 10.88, 9.828], [5.984, 11.834, 1.55], [7.381, 7.889, 13.511], [12.795, 9.934, 4.947], [1.716, 1.036, 13.681], [7.404, 8.013, 9.701], [10.503, 0.052, 2.832], [5.315, 0.142, 11.231], [6.706, 5.909, 3.313]], "Te": [[4.514, 7.262, 12.757], [10.427, 8.315, 0.823], [1.474, 4.569, 8.829], [9.86, 0.123, 9.528], [13.634, 3.344, 12.949], [7.734, 10.565, 11.165], [0.873, 8.936, 13.23], [11.397, 1.102, 13.546], [13.411, 1.038, 9.819], [4.729, 8.648, 6.41], [6.135, 12.847, 7.687], [7.008, 10.24, 6.969], [9.821, 7.999, 7.963], [10.168, 11.356, 8.348], [11.738, 2.526, 3.816], [9.327, 11.278, 1.24], [9.499, 12.817, 12.677], [8.733, 4.155, 4.294], [9.376, 12.991, 5.433], [13.578, 12.734, 12.997], [2.946, 10.609, 5.129], [3.092, 12.615, 1.585], [11.6, 5.638, 13.666], [3.647, 3.526, 1.126], [5.195, 2.228, 7.038], [3.412, 9.028, 8.972], [2.887, 6.969, 3.312], [1.638, 3.812, 3.129], [0.43, 1.337, 2.924], [3.454, 12.332, 8.204], [0.776, 7.022, 11.229], [1.662, 10.977, 11.492], [4.673, 4.969, 6.479], [5.138, 11.06, 12.011], [2.102, 5.101, 13.005], [4.465, 6.647, 10.038], [9.877, 1.528, 7.015]]}}, "structure_relaxed_by_dft": {"cubic_cell_side_angstrom": 13.758, "positions_angstrom": {"As": [[3.237, 9.867, 2.291], [2.315, 4.8, 6.146], [10.035, 7.6, 4.46], [1.794, 7.209, 5.67]], "S": [[1.066, 1.41, 6.076], [5.544, 9.691, 2.12], [8.442, 3.077, 12.461], [11.189, 4.182, 9.587], [7.461, 5.533, 1.168], [10.601, 9.797, 4.326], [0.072, 9.829, 2.508], [5.426, 0.976, 13.461], [7.624, 5.013, 8.538], [6.018, 12.819, 3.848], [2.938, 0.086, 10.968], [8.249, 1.098, 1.938], [13.426, 6.842, 4.83], [13.004, 12.466, 4.127], [7.898, 7.915, 4.129], [13.203, 8.849, 8.906], [8.524, 6.616, 11.436], [5.356, 3.115, 3.231], [0.114, 11.712, 7.488], [5.212, 3.229, 10.601], [11.347, 9.539, 11.767]], "Sb": [[2.177, 1.219, 8.302], [11.723, 7.531, 10.476], [6.08, 3.319, 12.914], [9.288, 3.83, 0.995], [3.569, 13.356, 4.071], [9.921, 5.075, 7.618], [7.189, 1.485, 4.142], [12.844, 13.648, 6.297], [0.088, 7.382, 2.398], [7.219, 2.659, 9.237], [12.836, 3.288, 7.91], [12.613, 10.961, 10.013], [6.118, 11.976, 1.356], [7.9, 8.058, 13.307], [13.106, 10.103, 4.852], [1.903, 1.063, 13.073], [7.39, 7.839, 9.605], [10.389, 0.062, 2.665], [5.43, 13.758, 11.201], [6.704, 5.562, 3.582]], "Te": [[5.048, 7.679, 13.147], [10.946, 7.631, 1.737], [1.487, 4.628, 8.695], [9.531, 13.683, 9.524], [0.345, 3.086, 11.8], [7.853, 10.256, 11.313], [1.338, 8.716, 13.285], [11.282, 1.002, 13.676], [13.306, 1.038, 9.554], [5.033, 8.38, 6.836], [5.626, 12.741, 7.852], [6.94, 10.374, 7.139], [9.887, 7.939, 7.94], [10.268, 11.367, 8.288], [11.824, 2.341, 3.74], [9.003, 11.107, 1.299], [9.564, 12.697, 12.811], [8.908, 4.114, 4.506], [9.205, 13.423, 5.516], [13.549, 12.85, 12.962], [2.979, 10.734, 4.825], [3.018, 12.506, 1.438], [11.341, 5.561, 13.709], [3.761, 3.731, 1.413], [5.431, 2.127, 7.049], [3.405, 8.434, 9.063], [3.158, 7.12, 3.424], [1.438, 4.024, 2.816], [0.379, 1.498, 2.374], [2.637, 12.137, 7.721], [1.018, 6.963, 11.134], [1.826, 11.02, 11.843], [4.857, 5.038, 6.815], [5.188, 10.976, 11.941], [1.457, 5.173, 13.402], [4.672, 6.491, 10.681], [9.768, 1.734, 7.284]]}}, "run_times": ["a learned potential's quench at 0.5 K/ps in LAMMPS, 4 melts to a run, 4 runs (399 to 401 atoms): 6,592 to 6,967 s each on 4 vCPUs (AMD EPYC).", "a learned potential's quench of 6 small cells in LAMMPS (82 atoms): 261 s on 4 vCPUs (AMD EPYC).", "r²SCAN-D3 relaxation, 6 runs (77 to 83 atoms): 145 to 732 s each on 16 vCPUs (AMD EPYC).", "r²SCAN-D3 single point, 6 runs (77 to 83 atoms): 9 to 30 s each on 16 vCPUs (AMD EPYC, Intel Xeon).", "HSE06 single point, 6 runs (77 to 83 atoms): 23 to 60 s each on 16 vCPUs (AMD EPYC, Intel Xeon)."]}